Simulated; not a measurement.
{"formula": "Fr2AcAgCl6", "space_group": "Fm-3m", "property": "electric field gradients and quadrupole couplings", "method": {"name": "r²SCAN+rVV10", "program": "dft", "known_error": "In our tests on 74 crystals, 83 quadrupole couplings of various elements lay typically 10% from the measured ones, and within 25% four times in five, though small ones can be far off."}, "notes": ["The gradients are for atoms at rest. Vzz is the tensor's principal value of largest size. A coupling is the size of eQVzz/h, for the isotope's tabulated quadrupole moment Q (Stone, IAEA, INDC(NDS)-0833, 2021).", "The values leave out spin–orbit coupling.", "The remaining notes are on the crystal's structure and ground state.", "Nearly all the compounds of Fr from which the hull is built are copies of like elements' compounds, so a missing competing phase is likelier than usual.", "r²SCAN+rVV10 puts Cu's and Ag's filled d levels too high, so such a compound's gap is typically 1 to 2 eV too narrow, and can close."], "structure": {"cell": {"a": 11.074}, "sites": [["Fr", "8c", 0.25, 0.25, 0.25], ["Ag", "4a", 0, 0, 0], ["Ac", "4b", 0.5, 0.5, 0.5], ["Cl", "24e", 0.2435, 0, 0]], "relaxed_in": "r²SCAN+rVV10", "starting_structure": "a guess, made by putting other elements into another crystal's structure, with its cell estimated from like compounds, by learned potentials and a fit to DFT's volumes"}, "values": {"sites": {"Fr": {"Vzz_1e21_V_per_m2": 0.0}, "Ag": {"Vzz_1e21_V_per_m2": 0.0}, "Ac": {"Vzz_1e21_V_per_m2": 0.0}, "Cl": {"Vzz_1e21_V_per_m2": 3.4, "asymmetry": 0.0, "Vzz_axis": "along ⟨100⟩ (along its bonds to Ac and Ag)", "isotope": "35Cl", "quadrupole_coupling_size_MHz": 6.71, "highest_NQR_line_MHz": 3.35}}}, "ground_state": {"method": "r²SCAN+rVV10", "program": "dft", "energy_above_hull_meV_per_atom": 40, "magnetic_order": "none"}, "notes_on_the_results": {"notes": ["Among the atoms of Cl, Vzz lies along 3 different directions.", "By Löwdin's projections, Cl's p orbital along the axis of Vzz holds 1.79 electrons, and the two across it 1.88 each on average. These counts move charge from anions to cations, so they compare only between sites with like neighbours, and to about 0.03 electron. In our tests an imbalance of under 0.2 electron followed the gradient poorly."]}, "run_times": {"this_property": ["r²SCAN+rVV10 single point with electric field gradients (10 atoms, 5×5×5 k-mesh): 30 s on 4 vCPUs (Intel Xeon).", "r²SCAN+rVV10 single point (10 atoms, 5×5×5 k-mesh): 41 s on 4 vCPUs (Intel Xeon).", "Together these used 4.7 vCPU-minutes."]}}